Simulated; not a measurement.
{"material": "amorphous Sc₀.₇Nb₀.₃O₁.₈ on GaN", "family": "amorphous insulators on GaN and silicon carbide", "design": {"channel": "GaN", "host": "Sc", "guest": "Nb", "share": 0.3, "nitrogen": 0}, "what": "one cell of amorphous Sc₀.₇Nb₀.₃O₁.₈", "formula": "Nb11Sc25O65", "method": "Quenched from the melt with the learned potential PET-MAD, which also gave the vibrations, and relaxed with its cell in r²SCAN (our DFT code). The gap with vibrations is from one snapshot, so its difference from the gap at rest is noisy. A gap is at Γ. It passes over one filled level for every 20 anions, and up to as many empty ones that are spread over fewer than ten atoms. The number of empty levels that are passed over is 1 in r²SCAN, 1 in HSE06, and in dielectric-dependent PBE0 0 at rest and 3 in the snapshot. So those four gaps may not all end on the same level. With no empty level passed over in each, and the same filled ones, the gaps would be 3.67, 4.76, 5.32 and 4.41 eV. Our DFT code is version 0.2.0, and VASP is version 6.6.1, in our patched build r10. PET-MAD gives forces in two ways, as the gradient of its energy and by a quicker direct prediction, which needn't agree with it. This cell was quenched with the gradient, and the glasses in the method's own check against measurements with the direct forces. The optical permittivity is from r²SCAN in VASP.", "check_against_measurements": {"summary": "Barriers for holes were compared with 18 photoemission values from three groups, mostly of simple oxides on GaN. A change of insulator within one group's values was 0.63 eV off, against 1.03 eV for predicting no change, but among the metal oxides alone it was hardly better than predicting no change. Barriers for electrons failed the same check (1.6 eV off, no better than no change), and oxynitrides, the interface's own dipole and the other properties are unchecked.", "properties": {"barrier for holes": {"bar": "missed, with an error in a change of 0.63 eV, where 0.5 was allowed and predicting no change gives 1.03", "least_change_taken_as_resolved": "0.65 eV"}}, "failed": {"barrier for electrons": "an error in a change of 1.63 eV, against a bar of 0.50 and 1.60 for predicting no change"}}, "known_limit": "Against 12 measured cases on GaN and SiC, ten of this method's conduction edges were within about 0.8 eV, as often high as low. MgO's was about 3 eV too low, and that of an oxide of Al and Ti 1.5 eV too high. So a change in the barrier for electrons between insulators was no better than predicting none.", "caveats": ["By our own rule, a cell is partly crystallised if its cations' strongest Bragg peak is over half a perfect crystal's. Glassy ones have 0.15 to 0.4 of it, and some lie between.", "The hybrid's gaps of these glasses can miss those of real films by about 2 eV either way. Silica's is 9.9 eV against a measured 8.9 (Afanas'ev and Stesmans, 2000), and MgO's barriers on GaN are 2.3 eV for holes and 0.1 for electrons, against a measured 1.2 and 2.8 (Supardan and colleagues, 2019)."], "quench_ps": 14.4, "partly_crystallised": false, "density_g_cm3": 4.1, "optical_permittivity_zz": 4.396, "gap_ev": {"r2scan": 3.687, "hse06": 4.78, "dielectric_dependent_pbe0": 5.322, "dielectric_dependent_pbe0_with_vibrations": null}, "cations": {"Nb": {"anions_around": 5.818, "median_bond_angstrom": 1.969}, "Sc": {"anions_around": 6.04, "median_bond_angstrom": 2.12}}, "largest_force_left_ev_angstrom": 0.035, "structure_from_learned_potential": {"lattice_angstrom": [[11.025, 0.0, 0.0], [0.0, 11.025, 0.0], [0.0, 0.0, 11.025]], "sites_fractional": [["O", 0.7518, 0.4022, 0.7117], ["Nb", 0.6294, 0.5249, 0.7281], ["Sc", 0.436, 0.0087, 0.649], ["O", 0.8893, 0.735, 0.7568], ["Nb", 0.2569, 0.9152, 0.463], ["O", 0.6192, 0.883, 0.4757], ["O", 0.7578, 0.2014, 0.2516], ["Nb", 0.7408, 0.5572, 0.1226], ["O", 0.5687, 0.1226, 0.5292], ["O", 0.3066, 0.3251, 0.4588], ["Sc", 0.189, 0.6844, 0.9153], ["O", 0.328, 0.067, 0.4945], ["O", 0.3992, 0.569, 0.2044], ["O", 0.9788, 0.3119, 0.435], ["Sc", 0.0053, 0.8448, 0.6758], ["Sc", 0.8895, 0.6125, 0.8895], ["O", 0.4681, 0.1101, 0.0059], ["O", 0.9569, 0.5493, 0.5407], ["Sc", 0.0985, 0.5694, 0.6609], ["O", 0.3471, 0.7941, 0.3672], ["O", 0.6862, 0.6426, 0.8336], ["Sc", 0.1107, 0.3499, 0.8059], ["O", 0.497, 0.1509, 0.7597], ["O", 0.7839, 0.1667, 0.61], ["O", 0.308, 0.0252, 0.8042], ["O", 0.694, 0.4288, 0.222], ["O", 0.2162, 0.702, 0.1204], ["O", 0.968, 0.4844, 0.7856], ["O", 0.1279, 0.7294, 0.7422], ["O", 0.3408, 0.9041, 0.1233], ["Sc", 0.5461, 0.7554, 0.3767], ["Sc", 0.4394, 0.1996, 0.4131], ["Sc", 0.5995, 0.0276, 0.8831], ["O", 0.8872, 0.7696, 0.4537], ["O", 0.7747, 0.4384, 0.45], ["O", 0.9282, 0.9687, 0.1883], ["O", 0.8876, 0.1555, 0.9932], ["Sc", 0.7212, 0.8096, 0.7431], ["O", 0.4586, 0.0818, 0.2726], ["Sc", 0.1572, 0.8856, 0.1469], ["O", 0.9529, 0.2451, 0.7616], ["O", 0.209, 0.5186, 0.822], ["O", 0.1034, 0.3789, 0.6251], ["O", 0.1549, 0.8638, 0.9522], ["Sc", 0.3028, 0.6178, 0.356], ["Nb", 0.3849, 0.4862, 0.8546], ["O", 0.2248, 0.2989, 0.1655], ["Sc", 0.9775, 0.9069, 0.3614], ["Sc", 0.8493, 0.3188, 0.8939], ["Nb", 0.7202, 0.0141, 0.523], ["O", 0.7899, 0.4717, 0.9833], ["Sc", 0.3802, 0.4508, 0.5734], ["Sc", 0.6907, 0.8252, 0.0484], ["O", 0.456, 0.5692, 0.7064], ["Sc", 0.3825, 0.3938, 0.1707], ["O", 0.0425, 0.6098, 0.9991], ["O", 0.1359, 0.0601, 0.0613], ["Sc", 0.8585, 0.3458, 0.3025], ["Sc", 0.1402, 0.3935, 0.4436], ["O", 0.8315, 0.7017, 0.0651], ["O", 0.8275, 0.9385, 0.6449], ["O", 0.9792, 0.2281, 0.2017], ["O", 0.0314, 0.0006, 0.7779], ["Sc", 0.63, 0.2475, 0.675], ["Nb", 0.4838, 0.9935, 0.1362], ["O", 0.7547, 0.9174, 0.8883], ["O", 0.0274, 0.3519, 0.9811], ["Nb", 0.1624, 0.0186, 0.8846], ["O", 0.8304, 0.0176, 0.4034], ["Sc", 0.3757, 0.2103, 0.875], ["Nb", 0.096, 0.2336, 0.083], ["O", 0.589, 0.9387, 0.7161], ["Nb", 0.0558, 0.6148, 0.1744], ["Sc", 0.5979, 0.4587, 0.3831], ["Sc", 0.4241, 0.724, 0.0947], ["O", 0.0273, 0.7624, 0.2444], ["O", 0.6021, 0.6421, 0.0791], ["O", 0.1549, 0.957, 0.3126], ["O", 0.7167, 0.1812, 0.8402], ["Nb", 0.829, 0.0964, 0.1443], ["O", 0.2271, 0.5545, 0.5189], ["O", 0.1521, 0.5208, 0.286], ["Sc", 0.8569, 0.0853, 0.7705], ["O", 0.4893, 0.3339, 0.2995], ["O", 0.3832, 0.3728, 0.9861], ["O", 0.3341, 0.8627, 0.6024], ["O", 0.0924, 0.8921, 0.5211], ["Nb", 0.8123, 0.6226, 0.4744], ["O", 0.6968, 0.6482, 0.5976], ["O", 0.3712, 0.6399, 0.9372], ["O", 0.6914, 0.6375, 0.3403], ["O", 0.4642, 0.5807, 0.4388], ["O", 0.5523, 0.3834, 0.5636], ["O", 0.5561, 0.4149, 0.838], ["O", 0.5541, 0.8327, 0.2101], ["Sc", 0.9118, 0.3594, 0.6006], ["O", 0.1874, 0.2028, 0.8997], ["O", 0.5292, 0.8708, 0.9801], ["O", 0.3357, 0.3502, 0.7458], ["O", 0.9133, 0.5188, 0.2192], ["O", 0.6792, 0.0122, 0.1007]]}, "structure_after_r2scan": {"lattice_angstrom": [[10.982, 0.187, -0.179], [0.187, 11.026, 0.568], [-0.179, 0.568, 10.691]], "sites_fractional": [["O", 0.7446, 0.4062, 0.7083], ["Nb", 0.6337, 0.54, 0.7081], ["Sc", 0.4293, 0.9875, 0.6485], ["O", 0.8838, 0.7686, 0.7577], ["Nb", 0.2512, 0.9378, 0.4221], ["O", 0.6398, 0.9051, 0.5021], ["O", 0.7377, 0.206, 0.3448], ["Nb", 0.7716, 0.5586, 0.1223], ["O", 0.5417, 0.1276, 0.5178], ["O", 0.3124, 0.3314, 0.4769], ["Sc", 0.2066, 0.6932, 0.9], ["O", 0.291, 0.0706, 0.5133], ["O", 0.4285, 0.5519, 0.208], ["O", 0.9811, 0.3053, 0.459], ["Sc", 0.9957, 0.8599, 0.6493], ["Sc", 0.9046, 0.6178, 0.8707], ["O", 0.4691, 0.1016, 0.0195], ["O", 0.9767, 0.5451, 0.5123], ["Sc", 0.1114, 0.5713, 0.6521], ["O", 0.2764, 0.8024, 0.3199], ["O", 0.7049, 0.6493, 0.799], ["Sc", 0.0836, 0.3381, 0.8343], ["O", 0.4689, 0.1236, 0.7582], ["O", 0.7601, 0.1881, 0.5965], ["O", 0.2932, 0.9493, 0.7809], ["O", 0.6969, 0.4397, 0.2252], ["O", 0.2249, 0.6798, 0.1208], ["O", 0.9734, 0.4961, 0.7666], ["O", 0.1202, 0.7306, 0.7286], ["O", 0.3645, 0.8788, 0.0808], ["Sc", 0.5238, 0.7701, 0.4415], ["Sc", 0.3896, 0.1903, 0.3966], ["Sc", 0.5965, 0.0208, 0.8865], ["O", 0.9022, 0.7765, 0.4892], ["O", 0.7788, 0.4576, 0.4533], ["O", 0.8637, 0.9541, 0.1652], ["O", 0.7556, 0.2056, 0.0613], ["Sc", 0.7158, 0.8219, 0.6807], ["O", 0.3792, 0.0291, 0.2904], ["Sc", 0.1896, 0.8687, 0.1419], ["O", 0.923, 0.2553, 0.8075], ["O", 0.2404, 0.5209, 0.8057], ["O", 0.1104, 0.3738, 0.646], ["O", 0.1311, 0.8534, 0.9546], ["Sc", 0.295, 0.6241, 0.3279], ["Nb", 0.4085, 0.4922, 0.8675], ["O", 0.2338, 0.2392, 0.2519], ["Sc", 0.9735, 0.8885, 0.34], ["Sc", 0.7614, 0.3227, 0.8983], ["Nb", 0.7202, 0.0618, 0.4863], ["O", 0.8151, 0.4757, 0.9831], ["Sc", 0.3818, 0.4627, 0.5774], ["Sc", 0.7782, 0.848, 0.0475], ["O", 0.4635, 0.5842, 0.6983], ["Sc", 0.3317, 0.3975, 0.1784], ["O", 0.0734, 0.5853, 0.9775], ["O", 0.1546, 0.0528, 0.0447], ["Sc", 0.8587, 0.3434, 0.3258], ["Sc", 0.1401, 0.3934, 0.4558], ["O", 0.889, 0.6906, 0.0523], ["O", 0.82, 0.9716, 0.6285], ["O", 0.9514, 0.1985, 0.2212], ["O", 0.0265, 0.0124, 0.7523], ["Sc", 0.5877, 0.2437, 0.6563], ["Nb", 0.4828, 0.9784, 0.1618], ["O", 0.7815, 0.9609, 0.8932], ["O", 0.1007, 0.2989, 0.0302], ["Nb", 0.164, 0.0084, 0.86], ["O", 0.8524, 0.0137, 0.3868], ["Sc", 0.3772, 0.215, 0.8795], ["Nb", 0.1093, 0.1747, 0.1571], ["O", 0.5729, 0.905, 0.7513], ["Nb", 0.0605, 0.6103, 0.1503], ["Sc", 0.5603, 0.4553, 0.3536], ["Sc", 0.4713, 0.715, 0.1011], ["O", 0.0406, 0.7526, 0.2347], ["O", 0.6465, 0.6672, 0.0645], ["O", 0.1246, 0.9939, 0.2746], ["O", 0.6838, 0.1813, 0.8235], ["Nb", 0.7839, 0.1052, 0.2061], ["O", 0.2245, 0.5571, 0.5028], ["O", 0.1767, 0.4913, 0.2634], ["Sc", 0.8452, 0.0926, 0.7643], ["O", 0.4685, 0.3214, 0.2854], ["O", 0.3705, 0.3677, 0.998], ["O", 0.3868, 0.8539, 0.5267], ["O", 0.1053, 0.8916, 0.4953], ["Nb", 0.8256, 0.6294, 0.4497], ["O", 0.68, 0.6623, 0.5536], ["O", 0.3936, 0.6438, 0.939], ["O", 0.7807, 0.6696, 0.2852], ["O", 0.4558, 0.5977, 0.433], ["O", 0.5543, 0.4028, 0.5475], ["O", 0.5867, 0.4453, 0.8718], ["O", 0.5219, 0.8064, 0.2588], ["Sc", 0.91, 0.3774, 0.6115], ["O", 0.2045, 0.1822, 0.8387], ["O", 0.6017, 0.9005, 0.0451], ["O", 0.407, 0.3554, 0.7494], ["O", 0.9386, 0.4939, 0.2168], ["O", 0.6301, 0.0375, 0.2433]]}, "notes_on_the_results": {"why_null": "Values of dielectric_dependent_pbe0_with_vibrations that aren't known to be sound are left out."}, "run_times": ["r²SCAN and HSE06 on the channel's crystal in our DFT code (4 atoms): 11 s on 16 vCPUs (Intel Xeon).", "melt and quench of the insulator on the channel with PET-MAD, 10 runs (289 atoms): 1,295 to 3,880 s each on 16 vCPUs (AMD EPYC).", "r²SCAN relaxation of the stack in our DFT code, 10 runs (379 atoms): 426 to 874 s each on 16 vCPUs (AMD EPYC, Intel Xeon).", "melt, quench and vibrations of the glass with PET-MAD, on its energy's gradient, 6 runs (101 atoms): 2,980 to 3,266 s each on 4 vCPUs (AMD EPYC).", "r²SCAN relaxation of the glass in our DFT code, 6 runs (101 atoms): 115 to 374 s each on 16 vCPUs (AMD EPYC, Intel Xeon).", "levels of the glass in our DFT code, once with HSE06 and twice with dielectric-dependent PBE0, 6 runs (101 atoms): 223 to 520 s each on 16 vCPUs (AMD EPYC, Intel Xeon)."]}